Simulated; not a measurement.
{"formula": "C12H9FOS2", "space_group": "P2_1", "property": "spin–orbit splittings at the band edges", "method": {"name": "r²SCAN with spin–orbit coupling", "program": "dft", "known_error": "In our tests on 11 semiconductors with no atom heavier than tellurium, r²SCAN's split-off energies were typically 5% under the measured ones (in Carrier and Wei, arXiv:cond-mat/0403409), while its gaps are usually too narrow, and its spin splittings have had only one test against measurement (Sakano et al., arXiv:1205.3005)."}, "notes": ["The bands, and so the gap, were made self-consistent with spin–orbit coupling, with no atom moved.", "Coordinates of k are in the reciprocal axes of the conventional cell.", "The remaining notes are on the crystal's structure and ground state.", "In a crystal of molecules, the gap in r²SCAN+rVV10 was typically 35 to 45% narrower than by G₀W₀ in our tests."], "values": {"r²SCAN_gap_without_the_coupling_eV": 2.43, "r²SCAN_gap_with_the_coupling_eV": 2.43, "valence_top_at": "Γ", "conduction_bottom_at": "zone-boundary point k = (0, 0, 0.5)", "valence_spin_splitting_meV": 0, "valence_spin_splitting_coefficient_α_eV_Å": "under 0.05", "conduction_spin_splitting_meV": 0, "conduction_spin_splitting_coefficient_α_eV_Å": "under 0.05"}, "structure": {"cell": {"a": 5.196, "b": 13.505, "c": 7.649, "beta": 96.72}, "sites": [["C", "2a", 0.1073, 0, 0.2013], ["C", "2a", 0.0865, 0.1123, 0.9427], ["C", "2a", 0.0833, 0.6403, 0.9365], ["C", "2a", 0.0707, 0.573, 0.7913], ["C", "2a", 0.2446, 0.728, 0.9671], ["C", "2a", 0.2445, 0.3683, 0.2391], ["C", "2a", 0.3071, 0.7623, 0.6485], ["C", "2a", 0.3356, 0.3596, 0.4158], ["C", "2a", 0.3929, 0.7687, 0.8284], ["C", "2a", 0.3597, 0.0875, 0.6634], ["C", "2a", 0.3821, 0.3229, 0.1171], ["C", "2a", 0.4426, 0.8075, 0.5241], ["H", "2a", 0.1512, 0.9384, 0.2893], ["H", "2a", 0.0696, 0.41, 0.1988], ["H", "2a", 0.1282, 0.7244, 0.6036], ["H", "2a", 0.1964, 0.5765, 0.6885], ["H", "2a", 0.2948, 0.0105, 0.656], ["H", "2a", 0.3164, 0.3288, 0.9777], ["H", "2a", 0.3787, 0.8017, 0.3844], ["H", "2a", 0.381, 0.1137, 0.5311], ["H", "2a", 0.4546, 0.5941, 0.2545], ["O", "2a", 0.256, 0.7715, 0.1104], ["S", "2a", 0.1167, 0.1664, 0.7415], ["S", "2a", 0.2653, 0.0103, 1.0168], ["F", "2a", 0.2031, 0.4052, 0.5341]], "relaxed_in": "r²SCAN+rVV10", "starting_structure": "a measured one from the Crystallography Open Database"}, "ground_state": {"method": "r²SCAN+rVV10", "program": "dft", "energy_above_hull_meV_per_atom": 222, "magnetic_order": "none"}, "notes_on_the_results": {"notes": ["Without the coupling, neither edge is a threefold level that lies clear of the other bands, so no split-off energy is given.", "Spins at the valence edge: the band's two branches lie within 1 meV of each other. Near Γ they have no splitting that is linear in k, or one with a coefficient under 0.05 eV Å.", "Spins at the conduction edge: the band's two branches lie within 1 meV of each other. Near the zone-boundary point k = (0, 0, 0.5) they have no splitting that is linear in k, or one with a coefficient under 0.05 eV Å.", "The remaining notes are on the crystal's structure and ground state.", "Its volume ends 7% smaller than in the measured structure from which it began. The calculation leaves out thermal and zero-point expansion."]}, "run_times": {"this_property": ["r²SCAN single point, 2 runs (50 atoms): 8 s (24 k-points) and 19 s (80 k-points) on 16 vCPUs (AMD EPYC).", "r²SCAN single point with band energies, 2 runs (50 atoms, 24 k-points): 11 s (bands at 10 k-points) and 18 s (bands at 40 k-points) on 16 vCPUs (AMD EPYC).", "r²SCAN+SOC single point with band energies (50 atoms, 24 k-points, with a search for the band edges over many further k-points): 1.9 min on 16 vCPUs (AMD EPYC).", "Together these used 45 vCPU-minutes."]}}